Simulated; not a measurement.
{"formula": "Ag2AlSbS4", "space_group": "P1", "property": "piezoelectric response", "method": {"name": "r²SCAN, from the Berry phases and stresses of strained cells, the Born charges and the vibrations at Γ, at 0 K", "program": "dft", "known_error": "In our tests of r²SCAN on three crystals like wurtzite, d₃₃ was 2 to 20% from the measured one, and a soft crystal's coefficients, or those whose electrons' and atoms' parts largely cancel, can be much further off."}, "notes": ["The coefficients are the independent ones of one domain, in Voigt's notation, with x along a and y in the plane of a and b. e is for a held strain, and d for a free crystal. Both change sign in the inverted crystal.", "The values leave out spin–orbit coupling.", "The remaining notes are on the crystal's structure and ground state.", "r²SCAN puts Cu's and Ag's filled d levels too high, so such a compound's gap is typically 0.6 to 1.1 eV too narrow, and can close."], "caution": "The crystal's structure or ground state is in some doubt; see the notes after the results.", "structure": {"cell": {"a": 5.236, "b": 6.054, "c": 6.689, "alpha": 107.03, "beta": 114.08, "gamma": 91.05}, "sites": [["Ag", "1a", 0, 0, 0], ["Ag", "1a", 0.1955, 0.7366, 0.4715], ["Al", "1a", 0.7228, 0.2646, 0.52], ["Sb", "1a", 0.5446, 0.5144, 1.0092], ["S", "1a", 0.0645, 0.5931, 0.7588], ["S", "1a", 0.3604, 0.3904, 0.2597], ["S", "1a", 0.5554, 1.1181, 0.7234], ["S", "1a", 0.8178, 0.9659, 0.2942]], "relaxed_in": "r²SCAN", "starting_structure": "a calculated one from the Alexandria database"}, "values": {"largest_longitudinal_e_C_per_m2": 1.3, "largest_longitudinal_d_pC_per_N": 37.4, "largest_shear_d_pC_per_N": 75.7, "size_of_hydrostatic_d_pC_per_N": 14.8, "largest_longitudinal_g_mV_m_per_N": 177, "largest_thickness_coupling_k2_percent": 12.8, "largest_shear_thickness_coupling_k2_percent": 21.3, "largest_clamped_film_e31f_C_per_m2": 0.84, "largest_harvesting_figure_GPa": 4.2, "e_C_per_m2": {"e11": -0.46, "e12": -0.26, "e13": -0.31, "e14": 0.18, "e15": 0.01, "e16": -0.16, "e21": 0.07, "e22": -0.43, "e23": -0.05, "e24": -0.37, "e25": -0.18, "e26": -0.35, "e31": -0.11, "e32": -0.5, "e33": -0.36, "e34": -0.43, "e35": -0.52, "e36": -0.17}, "d_pC_per_N": {"d11": -15.4, "d12": 1.0, "d13": 1.6, "d14": 12.2, "d15": -1.3, "d16": -11.2, "d21": 21.3, "d22": -24.7, "d23": 1.1, "d24": -13.3, "d25": -15.5, "d26": -29.1, "d31": 14.4, "d32": -15.4, "d33": -6.1, "d34": -19.3, "d35": -40.7, "d36": -17.8}}, "ground_state": {"method": "r²SCAN", "program": "dft", "energy_above_hull_meV_per_atom": 92, "magnetic_order": "none"}, "notes_on_the_results": {"notes": ["Elastic constants, with the atoms free and no field: C₁₁ = 46.4, C₁₂ = 43.2, C₁₃ = 39.4, C₂₂ = 68.7, C₂₃ = 46.0, C₃₃ = 73.3, C₄₄ = 23.6, C₅₅ = 15.5 and C₆₆ = 18.9 GPa, among others.", "The longitudinal e is largest in size along (x, y, z) = (0.38, 0.67, 0.64), at −1.30 C/m². Of that, −0.77 comes from the electrons with the atoms held, and −0.53 from the atoms' shifts.", "A plate's most nearly longitudinal thickness vibration has a coupling k² of up to 12.8%, with the plate's normal along (x, y, z) = (0.71, 0.44, 0.55). Along it, the static permittivity with the cell held is 15.3, and the stiffness against stretching is 58 GPa. A shear thickness vibration's k² is up to 21.3%, with the normal along (x, y, z) = (−0.40, 0.61, 0.68). Its motion is along (x, y, z) = (0.89, 0.46, 0.05), with an e of 0.77 C/m² in size and a stiffness at zero field of 10.9 GPa. The static permittivity along that normal is 22.9.", "In a film that its substrate holds in the plane, the transverse coefficient e₃₁,f, which is the charge on its faces for a stretch in the plane, is up to 0.84 C/m² in size, with the film's normal along (x, y, z) = (0.57, 0.65, 0.50). With that normal, e₃₁,f is +0.84 C/m² for a stretch along (x, y, z) = (0.78, −0.24, −0.58), against +0.26 for one across that. Of the +0.84, +1.12 comes from the electrons with the atoms held, and −0.28 from the atoms' shifts, to which the vibration at 367 cm⁻¹ (52% Al and 48% S, by kinetic energy) gives −0.15. The harvesting figure e₃₁,f²/ε is up to 4.2 GPa, with the normal along (x, y, z) = (0.66, 0.62, 0.42), where e₃₁,f is 0.82 C/m² in size and the film's relative permittivity is 18.3.", "In size, the largest longitudinal d is 37.4 pC/N, along (x, y, z) = (0.29, 0.83, 0.47). The largest voltage coefficient g of a plate with electrodes on its faces, which is d over the free crystal's permittivity, both along its normal, is 177 mV m/N, along (x, y, z) = (0.44, 0.89, 0.10). The largest shear coefficient of any cut is 75.7 pC/N in size, with the field along (x, y, z) = (−0.37, 0.65, 0.66), and the shear in a plane that contains the field. The hydrostatic coefficient, which is the polarisation that an equal pressure on all sides gives, is 14.8 pC/N in size.", "The remaining notes are on the crystal's structure and ground state.", "The crystal's relaxation moved far from the starting structure."]}, "run_times": {"this_property": ["r²SCAN DFPT Γ-point phonons, permittivity and Born charges with their ground state (8 atoms, 96 k-points, further k-points of its own for the field's response): 95 s on 16 vCPUs (Intel Xeon).", "r²SCAN single point with Berry-phase polarisation, 13 runs (8 atoms, 210 k-points): 33 to 48 s each on 4 vCPUs (Intel Xeon), summing to 8.6 min.", "Together these used 60 vCPU-minutes."]}}